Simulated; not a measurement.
{"series": "Core levels after adsorption of MeSH on Ru(0001)", "what_changes": "how the surface is ended", "about": "These values are gathered from the members' own records, and the series may have further members that aren't given here. A pair of members is compared in the methods that have both. The methods disagree on it if two put it in opposite orders, each by more than any stated margin, and it's otherwise too close to tell if one is within that margin. Signs are counted likewise. A percentage is null where the mean size is within the margin. Agreement between methods doesn't show that they're right.", "quantities": [{"quantity": "S 2p3/2 binding energy from the Fermi level, in eV", "methods_and_checks": ["Plane-wave PAW DFT in VASP 6.6.1, as the difference of total energies with and without a core hole, corrected on a surface for the hole's periodic images. Each functional takes the same structure, which r²SCAN+rVV10 in our DFT code relaxed, mostly from a learned potential's proposal. Each element's binding energies are tied to one measured line, so the functionals' agreement on their size shows little, and it's their changes between members that test them. The runs have a frozen core, and on our test molecules r²SCAN's 2p shifts of Al, Si, P and S were on average 6 to 7% larger than all-electron PySCF's, by up to 0.6 eV, and some metals' were off by as large a share or more. A small shift whose initial- and final-state parts nearly cancel can be off by a larger one. A member with unlike atoms of an element gives the sort that its note names. Unless the quantity names an element, that atom can be of another element from one member to the next, as the one that binds comes first. Outside metals each face has its own zero, its vacuum level, so a change of binding energy between faces includes that of their potentials, and spectra wouldn't show it as it stands. Members can differ in their site and coverage, and their own records have the known errors."], "members": [{"member": "bare Ru(0001)", "note": "2p3/2 of S in MeSH, bonded to H and C, and to 2 Ru of the surface; its sort is unchecked against measurements", "r²SCAN": 164.16, "RPBE": 164.12, "PBEsol": 164.12}, {"member": "Ru(0001), with a quarter layer of O in hcp hollows (2×2)", "note": "2p3/2 of S in MeSH, bonded to H and C, and to Ru of the surface; its sort is unchecked against measurements", "r²SCAN": 163.44, "RPBE": 163.45, "PBEsol": 163.41}], "agreement": {"margin": 0.1, "all methods": {"on_each_member's_sign": {"agree": 2, "disagree": 0}, "on_each_pair's_order": {"agree": 1, "disagree": 0}}, "RPBE against r²SCAN": {"on_each_member's_sign": {"agree": 2, "disagree": 0}, "on_each_pair's_order": {"agree": 1, "disagree": 0}, "mean_difference": -0.015, "mean_absolute_difference_as_percent_of_the_mean_size": 0.0, "mean_absolute_difference_in_changes_between_members_as_percent_of_their_mean_size": 6.9}, "PBEsol against r²SCAN": {"on_each_member's_sign": {"agree": 2, "disagree": 0}, "on_each_pair's_order": {"agree": 1, "disagree": 0}, "mean_difference": -0.035, "mean_absolute_difference_as_percent_of_the_mean_size": 0.0, "mean_absolute_difference_in_changes_between_members_as_percent_of_their_mean_size": 1.4}}}, {"quantity": "shift from free MeSH's S bonded to H and C, in eV", "methods_and_checks": ["Plane-wave PAW DFT in VASP 6.6.1, as the difference of total energies with and without a core hole, corrected on a surface for the hole's periodic images. Each functional takes the same structure, which r²SCAN+rVV10 in our DFT code relaxed, mostly from a learned potential's proposal. Each element's binding energies are tied to one measured line, so the functionals' agreement on their size shows little, and it's their changes between members that test them. The runs have a frozen core, and on our test molecules r²SCAN's 2p shifts of Al, Si, P and S were on average 6 to 7% larger than all-electron PySCF's, by up to 0.6 eV, and some metals' were off by as large a share or more. A small shift whose initial- and final-state parts nearly cancel can be off by a larger one. A member with unlike atoms of an element gives the sort that its note names. Unless the quantity names an element, that atom can be of another element from one member to the next, as the one that binds comes first. Outside metals each face has its own zero, its vacuum level, so a change of binding energy between faces includes that of their potentials, and spectra wouldn't show it as it stands. Members can differ in their site and coverage, and their own records have the known errors."], "members": [{"member": "bare Ru(0001)", "note": "2p3/2 of S in MeSH, bonded to H and C, and to 2 Ru of the surface; counted from free MeSH's S bonded to H and C; its sort is unchecked against measurements", "r²SCAN": -0.25, "RPBE": -0.46, "PBEsol": -0.21}, {"member": "Ru(0001), with a quarter layer of O in hcp hollows (2×2)", "note": "2p3/2 of S in MeSH, bonded to H and C, and to Ru of the surface; counted from free MeSH's S bonded to H and C; its sort is unchecked against measurements", "r²SCAN": -0.81, "RPBE": -0.98, "PBEsol": -0.79}], "agreement": {"margin": 0.1, "all methods": {"on_each_member's_sign": {"agree": 2, "disagree": 0}, "on_each_pair's_order": {"agree": 1, "disagree": 0}}, "RPBE against r²SCAN": {"on_each_member's_sign": {"agree": 2, "disagree": 0}, "on_each_pair's_order": {"agree": 1, "disagree": 0}, "mean_difference": -0.19, "mean_absolute_difference_as_percent_of_the_mean_size": 35.8, "mean_absolute_difference_in_changes_between_members_as_percent_of_their_mean_size": 7.1}, "PBEsol against r²SCAN": {"on_each_member's_sign": {"agree": 2, "disagree": 0}, "on_each_pair's_order": {"agree": 1, "disagree": 0}, "mean_difference": 0.03, "mean_absolute_difference_as_percent_of_the_mean_size": 5.7, "mean_absolute_difference_in_changes_between_members_as_percent_of_their_mean_size": 3.6}}}, {"quantity": "C 1s binding energy from the Fermi level, in eV", "methods_and_checks": ["Plane-wave PAW DFT in VASP 6.6.1, as the difference of total energies with and without a core hole, corrected on a surface for the hole's periodic images. Each functional takes the same structure, which r²SCAN+rVV10 in our DFT code relaxed, mostly from a learned potential's proposal. Each element's binding energies are tied to one measured line, so the functionals' agreement on their size shows little, and it's their changes between members that test them. The runs have a frozen core, and on our test molecules r²SCAN's 2p shifts of Al, Si, P and S were on average 6 to 7% larger than all-electron PySCF's, by up to 0.6 eV, and some metals' were off by as large a share or more. A small shift whose initial- and final-state parts nearly cancel can be off by a larger one. A member with unlike atoms of an element gives the sort that its note names. Unless the quantity names an element, that atom can be of another element from one member to the next, as the one that binds comes first. Outside metals each face has its own zero, its vacuum level, so a change of binding energy between faces includes that of their potentials, and spectra wouldn't show it as it stands. Members can differ in their site and coverage, and their own records have the known errors."], "members": [{"member": "bare Ru(0001)", "note": "1s of C in MeSH, bonded to 3 H and S; its sort is unchecked against measurements", "r²SCAN": 284.97, "RPBE": 284.94, "PBEsol": 284.9}, {"member": "Ru(0001), with a quarter layer of O in hcp hollows (2×2)", "note": "1s of C in MeSH, bonded to 3 H and S; its sort is unchecked against measurements", "r²SCAN": 284.84, "RPBE": 284.84, "PBEsol": 284.76}], "agreement": {"margin": 0.1, "all methods": {"on_each_member's_sign": {"agree": 2, "disagree": 0}, "on_each_pair's_order": {"agree": 0, "disagree": 0, "too_close_to_tell": 1}}, "RPBE against r²SCAN": {"on_each_member's_sign": {"agree": 2, "disagree": 0}, "on_each_pair's_order": {"agree": 0, "disagree": 0, "too_close_to_tell": 1}, "mean_difference": -0.015, "mean_absolute_difference_as_percent_of_the_mean_size": 0.0, "mean_absolute_difference_in_changes_between_members_as_percent_of_their_mean_size": 23.1}, "PBEsol against r²SCAN": {"on_each_member's_sign": {"agree": 2, "disagree": 0}, "on_each_pair's_order": {"agree": 1, "disagree": 0}, "mean_difference": -0.075, "mean_absolute_difference_as_percent_of_the_mean_size": 0.0, "mean_absolute_difference_in_changes_between_members_as_percent_of_their_mean_size": 7.7}}}, {"quantity": "shift from free MeSH's C bonded to 3 H and S, in eV", "methods_and_checks": ["Plane-wave PAW DFT in VASP 6.6.1, as the difference of total energies with and without a core hole, corrected on a surface for the hole's periodic images. Each functional takes the same structure, which r²SCAN+rVV10 in our DFT code relaxed, mostly from a learned potential's proposal. Each element's binding energies are tied to one measured line, so the functionals' agreement on their size shows little, and it's their changes between members that test them. The runs have a frozen core, and on our test molecules r²SCAN's 2p shifts of Al, Si, P and S were on average 6 to 7% larger than all-electron PySCF's, by up to 0.6 eV, and some metals' were off by as large a share or more. A small shift whose initial- and final-state parts nearly cancel can be off by a larger one. A member with unlike atoms of an element gives the sort that its note names. Unless the quantity names an element, that atom can be of another element from one member to the next, as the one that binds comes first. Outside metals each face has its own zero, its vacuum level, so a change of binding energy between faces includes that of their potentials, and spectra wouldn't show it as it stands. Members can differ in their site and coverage, and their own records have the known errors."], "members": [{"member": "bare Ru(0001)", "note": "1s of C in MeSH, bonded to 3 H and S; counted from free MeSH's C bonded to 3 H and S; its sort is unchecked against measurements", "r²SCAN": -1.59, "RPBE": -1.74, "PBEsol": -1.53}, {"member": "Ru(0001), with a quarter layer of O in hcp hollows (2×2)", "note": "1s of C in MeSH, bonded to 3 H and S; counted from free MeSH's C bonded to 3 H and S; its sort is unchecked against measurements", "r²SCAN": -1.56, "RPBE": -1.68, "PBEsol": -1.55}], "agreement": {"margin": 0.1, "all methods": {"on_each_member's_sign": {"agree": 2, "disagree": 0}, "on_each_pair's_order": {"agree": 0, "disagree": 0, "too_close_to_tell": 1}}, "RPBE against r²SCAN": {"on_each_member's_sign": {"agree": 2, "disagree": 0}, "on_each_pair's_order": {"agree": 0, "disagree": 0, "too_close_to_tell": 1}, "mean_difference": -0.135, "mean_absolute_difference_as_percent_of_the_mean_size": 8.6, "mean_absolute_difference_in_changes_between_members_as_percent_of_their_mean_size": null}, "PBEsol against r²SCAN": {"on_each_member's_sign": {"agree": 2, "disagree": 0}, "on_each_pair's_order": {"agree": 0, "disagree": 0, "too_close_to_tell": 1}, "mean_difference": 0.035, "mean_absolute_difference_as_percent_of_the_mean_size": 2.2, "mean_absolute_difference_in_changes_between_members_as_percent_of_their_mean_size": null}}}, {"quantity": "shift from the substrate's own line, of a surface atom that the species has changed, in eV", "methods_and_checks": ["Plane-wave PAW DFT in VASP 6.6.1, as the difference of total energies with and without a core hole, corrected on a surface for the hole's periodic images. Each functional takes the same structure, which r²SCAN+rVV10 in our DFT code relaxed, mostly from a learned potential's proposal. Each element's binding energies are tied to one measured line, so the functionals' agreement on their size shows little, and it's their changes between members that test them. The runs have a frozen core, and on our test molecules r²SCAN's 2p shifts of Al, Si, P and S were on average 6 to 7% larger than all-electron PySCF's, by up to 0.6 eV, and some metals' were off by as large a share or more. A small shift whose initial- and final-state parts nearly cancel can be off by a larger one. A member with unlike atoms of an element gives the sort that its note names. Unless the quantity names an element, that atom can be of another element from one member to the next, as the one that binds comes first. Outside metals each face has its own zero, its vacuum level, so a change of binding energy between faces includes that of their potentials, and spectra wouldn't show it as it stands. Members can differ in their site and coverage, and their own records have the known errors."], "members": [{"member": "bare Ru(0001)", "note": "3d5/2 of surface Ru bonded to 9 Ru, and to S of the species; its sort is unchecked against measurements", "r²SCAN": -0.24, "RPBE": -0.23, "PBEsol": -0.22}, {"member": "Ru(0001), with a quarter layer of O in hcp hollows (2×2)", "note": "3d5/2 of surface Ru bonded to 9 Ru, and to S of the species; its sort is unchecked against measurements", "r²SCAN": -0.34, "RPBE": -0.31, "PBEsol": -0.3}], "agreement": {"margin": 0.1, "all methods": {"on_each_member's_sign": {"agree": 2, "disagree": 0}, "on_each_pair's_order": {"agree": 0, "disagree": 0, "too_close_to_tell": 1}}, "RPBE against r²SCAN": {"on_each_member's_sign": {"agree": 2, "disagree": 0}, "on_each_pair's_order": {"agree": 0, "disagree": 0, "too_close_to_tell": 1}, "mean_difference": 0.02, "mean_absolute_difference_as_percent_of_the_mean_size": 6.9, "mean_absolute_difference_in_changes_between_members_as_percent_of_their_mean_size": 20.0}, "PBEsol against r²SCAN": {"on_each_member's_sign": {"agree": 2, "disagree": 0}, "on_each_pair's_order": {"agree": 0, "disagree": 0, "too_close_to_tell": 1}, "mean_difference": 0.03, "mean_absolute_difference_as_percent_of_the_mean_size": 10.3, "mean_absolute_difference_in_changes_between_members_as_percent_of_their_mean_size": 20.0}}}]}